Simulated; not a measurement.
{"formula": "Ba2Au6Ga", "space_group": "P-3m1", "property": "Bader charges", "method": {"name": "r²SCAN, with Bader's analysis of the density", "program": "our DFT code", "known_error": "In our tests on over 100 crystals, our DFT code's and VASP's mean charges of an element differed by 0.01 e in the median, and by about 0.3 e at most, in perchlorates, where our DFT code's match a calculation with all the electrons."}, "notes": ["A Bader charge is not an oxidation state: in a salt it's usually smaller, and in an alloy it also counts how the atoms share the space.", "Our own script averages the atoms' charges, and gives any maximum of the density on a bond between two like atoms of a non-metal or metalloid to those atoms.", "Electrons between the atoms, as in an electride, count as an atom's unless the density has a maximum there.", "The values leave out spin–orbit coupling."], "values": {"mean_charges_e": {"Ba": 1.35, "Au": -0.54, "Ga": 0.52}, "mean_basin_volumes_Å3": {"Ba": 23.8, "Au": 24.7, "Ga": 15.6}}, "structure": {"cell": {"a": 6.402, "c": 5.947}, "sites": [["Ba", "2d", "1/3", "2/3", 0.1698], ["Au", "6i", 0.1764, 0.8236, 0.6845], ["Ga", "1a", 0, 0, 0]], "relaxed_in": "r²SCAN", "starting_structure": "a calculated one from the Alexandria database"}, "ground_state": {"method": "r²SCAN", "program": "our DFT code", "energy_above_hull_meV_per_atom": 96, "magnetic_order": "none"}, "run_times": {"this_property": ["Our DFT code, r²SCAN single point with Bader charges (9 atoms, 486 k-points): 26 s on 4 vCPUs (AMD EPYC)."]}}